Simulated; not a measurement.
{"formula": "Sr3Au2Al3", "space_group": "Cmcm", "property": "orbital make-up of the electronic states", "method": {"name": "r²SCAN, with Löwdin's projections of the states", "program": "our DFT code", "known_error": "In our tests on 61 crystals, our DFT code and VASP agreed within 0.05 eV on a centre and 1 point on a share nine times in ten, but another choice of orbitals often changes a share by 10 to 60% of itself, and typically moves a centre by 0.1 eV, or by 0.3 for an early metal's d and 0.7 for a metal's p."}, "notes": ["Our DFT code projects the states on free atoms' orbitals, made orthogonal by Löwdin's method, and our own script averages over energy, so counts and shares are approximate.", "A shell's centre is the mean energy of the middle 80% of its filled states, over all its element's atoms, and its marks are the means around their 10% and 90% points. Its count includes its share of the bonds, so a formally empty shell has one too.", "Energies are from the Fermi level, and states are counted down to −12 eV, or −17 for Al 3p. A shell may have gaps between its marks, so its centre is a mean and needn't be a level. Weight in a distant band can pull a mark far out, and the centre too.", "Densities of states are of both spins, and are converged to about 5%, except beside narrow peaks and in dips. Those at the Fermi level are averaged over about 0.1 eV, so beside a steep edge they take in its tail.", "The rest of the states lies in shells that aren't named, such as most elements' outer s, or in no orbital, as between the atoms. Most metals' empty p shells aren't projected on, so their neighbours' counts and shares take in part of that weight.", "The empty d shell of Sr is projected on for the shares, and not for the counts.", "The d shell of Sr is wide enough to take in part of the neighbours' states, so its weight at the Fermi level can be too high.", "These states are calculated without spin–orbit coupling, which would split Au 5d."], "structure": {"cell": {"a": 4.463, "b": 11.648, "c": 16.485}, "sites": [["Sr", "4c", 0, 0.151, 0.25], ["Sr", "8f", 0, 0.452, 0.1076], ["Au", "8f", 0, 0.2622, 0.612], ["Al", "4c", 0, 0.8512, 0.25], ["Al", "8f", 0, 0.1807, 0.0352]], "relaxed_in": "r²SCAN", "starting_structure": "a calculated one from the Alexandria database"}, "values": {"filled_shells": {"Au 5d": {"electrons_per_atom": 9.7, "centre_eV": -5.24, "lower_mark_eV": -6.0, "upper_mark_eV": -4.5}, "Al 3p": {"electrons_per_atom": 2.7, "centre_eV": -2.08, "lower_mark_eV": -5.9, "upper_mark_eV": -0.3}}, "states_at_the_fermi_level_per_eV_per_atom": 0.61, "mean_states_per_eV_per_atom_in_ranges_from_the_fermi_level": {"−1.5 to 0 eV": 0.53, "−0.3 to 0 eV": 0.55, "0 to 0.3 eV": 0.51, "0 to 1.5 eV": 0.53}, "shares_at_the_fermi_level_percent": {"Al 3p": 45, "Sr 4d": 37, "Au 5d": 4, "the rest": 14}, "states_at_the_fermi_level_per_eV_per_atom_of_its_element": {"Sr 4d": 0.6, "Au 5d": 0.092, "Al 3p": 0.73}}, "ground_state": {"method": "r²SCAN", "program": "our DFT code", "energy_above_hull_meV_per_atom": 39, "magnetic_order": "none"}, "notes_on_the_results": {"notes": ["Within 1.5 eV of the Fermi level the density of states, per eV and atom and averaged over about 0.1 eV, is highest (0.69) at −0.65 eV. Within 1.5 eV of the Fermi level it is lowest (0.35) at the lower end of that range."]}, "run_times": {"this_property": ["Our DFT code, r²SCAN single point with density of states, 2 runs (16 atoms, 243 k-points, 1,024-point k-mesh for the density of states): 60 to 71 s each on 16 vCPUs (AMD EPYC).", "Of these, the runs added for the analysis of the shells (methods run: r²SCAN) used 19 vCPU-minutes.", "Of these, the runs added for the analysis of the Fermi level (methods run: r²SCAN) used 16 vCPU-minutes.", "A calculation may also rest on runs that weren't added for it."]}}